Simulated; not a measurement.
{"formula": "CsBaScBr6", "space_group": "P-31c", "property": "refractive index and optical absorption", "method": {"name": "r²SCAN+rVV10 by independent particles, moved to HSE06's gap, without excitons, local fields, phonons or spin–orbit coupling", "program": "dft", "known_error": "In our tests on 54 crystals with direct gaps over 1.2 eV, it missed the refractive index measured below the gap by 3% on average, while Abbe numbers were about a quarter too high, and absorption near the edge was often only half the measured."}, "notes": ["The onsets rest on HSE06's gap, which is too narrow in such halides, and leave out excitons, which lower a real edge and so take back part of that error. In our tests on five, that gap lay from 1.5 eV under the measured edge of absorption to 0.3 above it.", "The remaining notes are on the crystal's structure and ground state.", "The gap of a halide in r²SCAN+rVV10 is typically 25 to 35% too narrow, by our tests."], "caution": "Some of these results are doubtful; see the notes after them.", "values": {"refractive_index_at_long_wavelengths": 1.72, "electronic_permittivity": 2.96, "refractive_index_at_589_nm": 1.76, "refractive_index_at_589_nm_by_polarisation": {"across c": 1.76, "along c": 1.74}, "birefringence_at_long_wavelengths": 0.022, "birefringence_at_589_nm": 0.023, "abbe_number": 27, "onset_of_direct_absorption_at_1_per_μm_eV": 4.93, "onset_above_band_gap_eV": 0.0, "onset_of_direct_absorption_at_10_per_μm_eV": 4.97, "direct_absorption_at_589_nm_per_μm": 0, "efficiency_of_an_ideal_solar_cell_0.5_μm_thick_by_direct_absorption_percent": 0.0}, "structure": {"cell": {"a": 7.881, "c": 13.711}, "sites": [["Cs", "2b", 0, 0, 0], ["Ba", "2c", "1/3", "2/3", 0.25], ["Sc", "2d", "2/3", "1/3", 0.25], ["Br", "12i", 0.0517, 0.4042, 0.6355]], "relaxed_in": "r²SCAN+rVV10", "starting_structure": "a calculated one from the Alexandria database"}, "ground_state": {"method": "r²SCAN+rVV10", "program": "dft", "energy_above_hull_meV_per_atom": 100, "magnetic_order": "none"}, "notes_on_the_results": {"notes": ["Every transition is moved up by 1.03 eV, which makes the least direct gap 4.93 eV, as in HSE06. That is also its band gap.", "The transition across r²SCAN+rVV10's least direct gap, at Γ, is weak: its Kane energy 2|p|²/m is 0.47 eV, as a mean over polarisations (0.41 across c and 0.57 along c). That is summed over the 3 transitions within about 0.03 eV of the lowest. The first transition at that point whose mean Kane energy is 1 eV or more lies 0.31 eV higher. But absorption is strong just above that gap, so the transition across the least direct gap doesn't describe the edge.", "Up to 12 eV, the mean ε₂, smoothed by 0.1 eV, has peaks of 3.4 at 5.4 eV, 2.8 at 6.5 eV, 4.7 at 7.8 eV and 3.9 at 8.6 eV.", "Spin–orbit coupling, which is left out, narrows the band gap by 0.10 eV, and may move the onsets by as much."]}, "run_times": {"this_property": ["HSE06 single point with band energies (18 atoms, 12 k-points, bands at 5 k-points): 32 s on 16 vCPUs (Intel Xeon).", "r²SCAN+rVV10 single point with independent-particle optics (18 atoms, 32 k-points, 214 bands, k·p interpolation between the k-points): 2.6 min on 4 vCPUs (Intel Xeon).", "r²SCAN+rVV10 single point with independent-particle optics (18 atoms, 32 k-points, 1 k-point for the optics, 76 empty bands): 92 s on 4 vCPUs (Intel Xeon).", "Together these used 25 vCPU-minutes."]}}